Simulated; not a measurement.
{"formula": "YIr4Zn8", "space_group": "I4/mmm", "property": "relaxed structure and formation energy", "method": {"name": "r²SCAN", "program": "dft", "known_error": "On alloys and other crystals with few anions or none in our tests, it missed measured formation enthalpies by 0.05 eV per atom and volumes by 1.5% on average. Its competing phases and elements may have used any of our builds. Put on one zero, their energies agreed within 0.13 meV per atom in nine of ten, but about one magnetic run in fifty ended in another state."}, "notes": ["A learned potential took the relaxation's first steps, and DFT finished it. No distortion of lower symmetry was looked for, except any that an order of spins or orbitals brings, so the crystal may be unstable against one.", "The values with spin–orbit coupling rest on a further run, with no atom moved. All the others leave it out.", "The hull is built from a list of measured and predicted phases of these elements, in the same method. Most of those were relaxed by a learned potential and then loosely by DFT, which in a few left the potential's cell as it was.", "In our tests the cohesive energies of 22 transition metals missed by 0.4 eV per atom on average, and a compound carries its elements' errors in proportion.", "The states at the Fermi level are averaged over about 0.1 eV.", "A label such as Zn1 counts that element's sites, in the structure's order.", "The formation energy is relative to hcp Y (ferromagnetic in r²SCAN, unlike the real metal; the moments lower that metal by about 40 meV per Y atom), fcc Ir and hcp Zn.", "Our list of phases has no other structure of this formula, so none was compared."], "values": {"formation_energy_eV_per_atom": -0.391, "energy_above_hull_meV_per_atom": 33, "cohesive_energy_eV_per_atom": 3.81, "band_gap_eV": 0.0, "states_at_fermi_level_per_eV_per_atom": 0.31, "unenhanced_sommerfeld_coefficient_mJ_per_K2_per_mol_of_atoms": 0.73, "density_g_per_cm3": 11.39, "volume_Å3_per_atom": 15.49, "magnetic_order": "none", "formation_energy_with_spin_orbit_eV_per_atom": -0.382, "band_gap_with_spin_orbit_eV": 0.0, "states_at_fermi_level_with_spin_orbit_per_eV_per_atom": 0.34, "dimensions_of_bonding": 3, "is_polar": false, "nearest_neighbours_Å": {"Ir–Zn": 2.55, "Y–Zn": 2.86}, "neighbours": {"Y": "12 Zn (4 at 2.86 and 8 at 3.39 Å) and 8 Ir at 3.31 Å", "Ir": "8 Zn (4 at 2.55 and 4 at 2.64 Å), 2 Ir at 2.79 Å and 2 Y at 3.31 Å [distorted icosahedron]", "Zn1": "4 Ir at 2.64 Å, 5 Zn (2 at 2.71, 1 at 2.79 and 2 at 2.94 Å) and 1 Y at 2.86 Å", "Zn2": "4 Ir at 2.55 Å, 6 Zn (2 at 2.71, 2 at 2.72 and 2 at 2.94 Å) and 2 Y at 3.39 Å"}, "lowest_mixture_of_other_formulas": [{"formula": "Ir4Zn9", "space_group": "I4/mmm", "share_of_atoms": 0.538, "formation_energy_eV_per_atom": -0.305, "structure_is_from": "our own calculations"}, {"formula": "YIr2Zn3", "space_group": "P6/mmm", "share_of_atoms": 0.391, "formation_energy_eV_per_atom": -0.575, "structure_is_by_analogy": true}, {"formula": "YIrZn4", "space_group": "F-43m", "share_of_atoms": 0.071, "formation_energy_eV_per_atom": -0.487, "structure_is_from": "Alexandria"}], "energy_above_that_mixture_meV_per_atom": 33}, "structure": {"cell": {"a": 8.498, "c": 5.578}, "sites": [["Y", "2a", 0, 0, 0], ["Ir", "8f", 0.25, 0.25, 0.25], ["Zn", "8i", 0.336, 0, 0], ["Zn", "8j", 0.2736, 0.5, 0]], "relaxed_in": "r²SCAN", "before_relaxation": {"source": "a calculated one from the Alexandria database", "space_group": "I4/mmm", "cell": {"a": 8.61, "c": 5.62}, "sites": [["Y", "2a", 0, 0, 0], ["Ir", "8f", 0.25, 0.25, 0.25], ["Zn", "8i", 0.3357, 0, 0], ["Zn", "8j", 0.2746, 0.5, 0]]}}, "notes_on_the_results": {"notes": ["The relaxed crystal is itself among the listed phases, one from Alexandria.", "No lower state came from starting with parallel spins."]}, "run_times": {"relaxation_and_ground_state": ["The learned potential PET-MAD, first guess at the structure, which DFT may not use (13 atoms): 17 s on 4 vCPUs (AMD EPYC).", "r²SCAN single point, 5 runs (13 atoms): from 11 s (45 k-points, spin-polarised) to 28 s (500 k-points) on 4 vCPUs (AMD EPYC), summing to 92 s.", "r²SCAN relaxation (13 atoms, 256 k-points, 6 steps): 10 s on 16 vCPUs (AMD EPYC).", "r²SCAN single point with band energies (13 atoms, 256 k-points, bands at 139 k-points): 14 s on 16 vCPUs (AMD EPYC).", "r²SCAN single point with density of states (13 atoms, 6×6×6 k-mesh, 12×12×12 k-mesh for the density of states): 12 s on 16 vCPUs (AMD EPYC).", "r²SCAN+SOC single point with density of states (13 atoms, 6×6×6 k-mesh, 12×12×12 k-mesh for the density of states): 40 s on 16 vCPUs (AMD EPYC).", "Together these used 28 vCPU-minutes."]}}